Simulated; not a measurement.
{"step": "AlBr2Cl* → AlBrCl* + Br*", "face": "D0₂₃-ZrAl₃(110)", "about": "Part of a network of reactions for the thermal atomic layer deposition of ZrAl3 on itself. The slab was cut from the crystal at rev-vdW-DF2's lattice (a = 4.007, c = 17.296 Å), and is 8.6 Å thick, with its lowest 57% of atoms held and Al outermost. In rev-vdW-DF2 it had the lowest surface energy of 26 endings of 5 low-index faces that aren't polar, each in its smallest cell, at chemical potentials midway between those of the film's equilibria with its two neighbouring solids. In rev-vdW-DF2's tests of this slab with Cl, CO and an adatom, a finer k-mesh than the energies' moved an energy of adsorption by up to 0.03 eV (1.9%), a wider cell (where the site was the same) by 0.01 eV (0.7%), and more held layers by 0.05 eV (3.6%), where the percentages are of those energies' mean size. The film is taken to be this form of the crystal, though it may grow in another, or be amorphous.", "method": "Plane-wave PAW DFT in our DFT code. rev-vdW-DF2 made the structures and vibrations, from starts that learned potentials proposed, and r²SCAN+rVV10, optB88-vdW and RPBE are single points on those structures. optB88-vdW is close kin to rev-vdW-DF2, so their agreement shows little, and RPBE has no dispersion, so it binds large fragments too weakly. A star marks what is adsorbed. Each fragment is alone in its cell on a clean face, where a film that grows is crowded and rough. Energies are electronic, with no zero-point energy unless they say so. The slab is Al66Zr18, with its lowest 48 atoms held, in a cell of 1.47 nm² by 25 Å, with a dipole correction. Its k-mesh is 2×2 shifted for structures and 3×3 shifted for energies, which are extrapolated from a Gaussian smearing of 0.2 eV. Each energy had a search for lower electronic states. rev-vdW-DF2's also tested for a magnet, and the other methods have spin only where it found one. Wavenumbers are with the slab held still, so by the reduced mass the stretch of a bond to one of its atoms is too low, by up to about half where that atom is much the lighter. Reactants and products are each at their lowest found, and apart, from runs that aren't among those timed here. Free molecules and solids were relaxed in rev-vdW-DF2 too, in cells and meshes of their own, and each method has one cutoff for them and the slab. Atoms count as bonded within 1.22 times the sum of their covalent radii plus 0.1 Å, and hollows of different stacking aren't told apart.", "search": "The learned potential PET-MAD began 18 scans and 40 guesses with the bonds half made, and refined the lowest, which it also tried at 24 other places. Another learned potential climbed from 32 copies of the lowest tops. DFT tried 4 of the lowest paths, and a lower one may exist. Moves between sites and conformers are taken to be faster than the step. One calculator jumped between all these structures, which is the likely cause of any warning on its trajectory's energy.", "known_errors": ["Against 15 barriers of small molecules on Ru, Rh, Ir and NiAl, derived from measurements (three are those of functionals that match molecular beams, one of them RPBE), the mean absolute error was 0.41 eV (46% of the mean size) in rev-vdW-DF2, 0.50 (55%) in r²SCAN+rVV10, 0.35 (39%) in optB88-vdW and 0.16 (18%) in RPBE. On average rev-vdW-DF2 put the 7 from the gas 0.56 eV (77%) too low, the 5 splittings on the surface 0.29 eV (31%) too low and the 3 recombinations 0.28 eV (22%) too high. In rev-vdW-DF2, 29 differences between them of over 0.2 eV (0.87 on average) were 58% off, and 86% had the right sign. So rev-vdW-DF2 missed our pass mark (0.2 eV and 25%, with differences under 50% off and 85% right in sign). RPBE met it. Trends between faces are barely tested. No measured case had a halogen, a precursor or a large ligand, or was on Mo or a silicide.", "In all 26 whole reactions that were checked against tabulated enthalpies (of metal halides, carbonyls and RuO₄), all four methods put the way from the gaseous precursor to the film too far uphill, by a mean 1.6 to 1.9 eV a molecule (47% to 57% of the mean size). Their spread doesn't show this error, and how it's shared among the steps is unknown.", "A random 162 steps were searched again on PET-MAD alone, about three times as hard and from another seed. In rev-vdW-DF2 its top was over 0.1 eV lower (about 14% of a typical barrier) in 24, and that much higher in 11. Only 10 of the lower ones were converged saddles that lead to the products, and those were at most 0.5 eV lower.", "As a test of the program alone, VASP made r²SCAN+rVV10 single points on the same structures for 1099 steps of smaller fragments without spin. Its barriers differed from our DFT code's by a mean 0.004 eV (0.6% of their mean size), and by at most 0.03."], "outcome": "The top is a saddle that was converged on DFT's forces, with a negative curvature along its mode. DFT relaxations from its two sides gave the structures before and after it. Those could stop at 0.05 eV/Å, so either may be a shelf and no true minimum.", "top_above_the_reactants_eV": {"rev-vdW-DF2": 0.05, "r²SCAN+rVV10": 0.06, "optB88-vdW": 0.07, "RPBE": 0.05, "range": "0.02 eV, of values near zero (0.02 eV without RPBE)"}, "top_above_the_free_molecule_eV": {"rev-vdW-DF2": -2.28, "r²SCAN+rVV10": -2.34, "optB88-vdW": -2.23, "RPBE": -1.38, "range": "0.96 eV, 47% of their mean size (0.11 eV without RPBE)", "signs": "agree"}, "reaction_energy_eV": {"rev-vdW-DF2": -0.09, "r²SCAN+rVV10": -0.08, "optB88-vdW": -0.07, "RPBE": -0.18, "range": "0.11 eV, 105% of their mean size (0.02 eV without RPBE)", "signs": "agree"}, "rates": {"about": "By transition-state theory, at kT/h over the highest in free energy of the top and the two sides, with no tunnelling, diffusion or count of equivalent paths. Where two fragments meet, a constant is per site, and is to be multiplied by both coverages. The adsorbate's atoms vibrate harmonically on a rigid slab, with imaginary modes and those under 50 cm⁻¹ raised to that, which understates the entropy of what is loosely bound.", "°C": [200, 300, 400], "forward": {"rev-vdW-DF2_zero_point_change_to_the_top_eV": -0.01, "rev-vdW-DF2_prefactor_over_the_top_at_300_°C_per_s": "3.3e+12", "log10_rate_constant_per_s": {"rev-vdW-DF2": [12.1, 12.2, 12.2], "r²SCAN+rVV10": [12.0, 12.1, 12.2], "optB88-vdW": [11.9, 12.0, 12.1], "RPBE": [12.1, 12.2, 12.2], "range": [0.2, 0.2, 0.1], "range_without_RPBE": [0.2, 0.2, 0.1]}}, "backward": {"rev-vdW-DF2_zero_point_change_to_the_top_eV": 0.0, "rev-vdW-DF2_prefactor_over_the_top_at_300_°C_per_s": "1.1e+12", "log10_rate_constant_per_s": {"rev-vdW-DF2": [10.6, 10.8, 11.0], "r²SCAN+rVV10": [10.6, 10.9, 11.0], "optB88-vdW": [10.6, 10.8, 11.0], "RPBE": [9.6, 10.0, 10.3], "range": [1.0, 0.9, 0.7], "range_without_RPBE": [0.0, 0.1, 0.0]}}, "from_the_gas": {"about": "Of an ideal gas that is trapped at every collision, and then either leaves or takes this step, on 15 sites a nm².", "collisions_per_site_and_s_at_10_Pa": [5400.0, 4900.0, 4500.0], "log10_chance_per_collision": {"rev-vdW-DF2": [0.0, 0.0, 0.0], "r²SCAN+rVV10": [0.0, 0.0, 0.0], "optB88-vdW": [0.0, 0.0, 0.0], "RPBE": [0.0, 0.0, 0.0], "range": [0.0, 0.0, 0.0], "range_without_RPBE": [0.0, 0.0, 0.0]}}}, "in_rev-vdW-DF2": {"apart": {"AlBr2Cl*": "Al to 4 Al and 1 Zr; Br to 1 Al (×2); Cl to 1 Al", "AlBrCl*": "Al to 4 Al and 1 Zr; Br to 1 Al; Cl to 1 Al", "Br*": "Br to 2 Al"}, "along_the_path": {"before": {"eV_against_the_top_on_the_structures_mesh": -0.03, "parting_Al1–Br3_Å": 2.6, "bonded": "Al to 3 Al and 1 Zr; Br to 1 Al (×2); Cl to 1 Al"}, "top": {"eV_against_the_top_on_the_structures_mesh": 0.0, "parting_Al1–Br3_Å": 2.95, "bonded": "Al to 4 Al and 1 Zr; Br to 1 Al (×2); Cl to 1 Al"}, "after": {"eV_against_the_top_on_the_structures_mesh": -0.15, "parting_Al1–Br3_Å": 3.8, "bonded": "Al to 4 Al and 1 Zr; Br to 1 Al; Br to 2 Al; Cl to 1 Al"}}, "at_the_top": {"bonds_to_the_slab_Å": {"Al1–Zr(s)": [2.73], "Al1–Al(s)": [2.82, 2.92, 2.97, 3.13], "Br2–Al(s)": [2.8], "Br3–Al(s)": [2.47], "Cl4–Al(s)": [2.58]}, "own_bonds_Å": {"Al1–Br2": 2.4, "Al1–Br3": 2.95, "Al1–Cl4": 2.26}, "bader_charge_e": -1.38, "bader_charges_e": {"Al1": 1.02, "Br2": -0.79, "Br3": -0.76, "Cl4": -0.85}, "work_function_eV": {"clean": 4.21, "with_it": 4.53}, "d_band_centre_of_the_bonded_atoms_when_clean_eV": 1.24, "largest_move_of_a_slab_atom_Å": 0.11, "wavenumbers_cm-1": "48i 34 42 60 84 95 115 125 150 171 349 374", "structure_Å": "Al1 0.00 0.00 1.25; Br2 -1.92 0.67 2.52; Br3 -0.13 -2.75 2.30; Cl4 1.90 0.24 2.46; Zr(s) 0.14 0.06 -1.48; Al(s) 2.65 -0.39 0.07; Al(s) 0.70 -2.43 0.01; Al(s) -2.51 0.61 -0.22; Al(s) -0.43 2.67 -0.34"}}, "notes": ["No barrier was sought between the gas and its adsorbed state."], "run_times": ["a search for a fragment's poses with the learned potential PET-MAD (88 atoms): 568 s on 16 vCPUs (Intel Xeon).", "a search for a step's saddles with the learned potential PET-MAD (88 atoms): 435 s on 16 vCPUs (AMD EPYC).", "rev-vdW-DF2 search for a saddle and its ends in our DFT code, with the learned potential PET-MAD choosing the steps, 2 runs (88 atoms): 396 to 474 s each on 16 vCPUs (AMD EPYC, Intel Xeon).", "rev-vdW-DF2 relaxation of a slab in our DFT code (84 atoms): 34 s on 16 vCPUs (Intel Xeon).", "rev-vdW-DF2 single point on a slab in our DFT code, with a search for lower electronic states, 3 runs (84 to 88 atoms): 63 to 272 s each on 16 vCPUs (AMD EPYC, Intel Xeon).", "r²SCAN+rVV10 single point on a slab in our DFT code, with a search for lower electronic states, 2 runs (84 to 88 atoms): 90 to 99 s each on 16 vCPUs (AMD EPYC).", "optB88-vdW single point on a slab in our DFT code, with a search for lower electronic states, 2 runs (84 to 88 atoms): 56 to 66 s each on 16 vCPUs (AMD EPYC, Intel Xeon).", "RPBE single point on a slab in our DFT code, with a search for lower electronic states, 2 runs (84 to 88 atoms): 31 to 99 s each on 16 vCPUs (AMD EPYC, Intel Xeon).", "searches for saddles and their ends with a learned potential, and not DFT (88 atoms): 21 s on one shared H100.", "rev-vdW-DF2 force constants of an adsorbate by finite differences in our DFT code (88 atoms): 369 s on 16 vCPUs (AMD EPYC)."]}